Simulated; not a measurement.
{"material": "amorphous As₂₇Se₇₃", "family": "selector and phase-change alloys", "design": {"base": "Se", "second": "As", "second_percent": 27, "third": null, "third_percent": 0, "fourth": null, "fourth_percent": 0}, "nominal_atomic_percent": {"As": 27.0, "Se": 73.0}, "method": "A learned potential (a NEP) cooled 6 melts of about 100 atoms (starting temperature 1200 K) at 0.7 K/ps, under 0.3 GPa, and another, PET-MAD, annealed them. r²SCAN+rVV10 then relaxed each glass's atoms and volume at 0 K. The melts were cooled under a load, which was chosen to bring six trial glasses near their measured densities. So fast a quench leaves more disorder than a real glass has, and the composition may really crystallise or unmix. VASP then calculated the cells in r²SCAN+rVV10 at one k-point, without spin. A cell counts as relaxed if no force is over 0.15 eV/Å. A learned potential proposes how the ions follow a strain or a field, and directions in which it slides are pinned. That can leave one cell's modulus a fifth too high. The moduli are Voigt's averages, an upper bound. Neighbours are counted within 0.4 Å of the sum of their covalent radii but not across four-membered rings, and their means are over the atoms. The mean bond length averages each kind of bond's median. The formation energy is from the elements' crystals and molecules, whose runs had their own cutoff and k-meshes, with no correction. The electrons' responses are plain r²SCAN's. The spectrum is of independent electrons on a finer mesh, with the empty bands raised by HSE06's shift. Tauc's line is fitted where α is 100,000 to 400,000 per cm. The index is at 1550 nm, from that spectrum alone. The index leaves out the defects' absorption, below the Tauc gap or under 0.25 eV in r²SCAN. A nearly gapless cell's index can be a fifth from the others'.", "check_against_measurements": {"summary": "Against measurements on chalcogenide films and glasses, this method's mean error, and its root-mean-square error in a change, were: density 3% low and 4% (32 cases, and 1 with no value); Young's modulus 14% low and 20% (32 cases); index 7% high and 11% (18 cases); dielectric constant κ 4% high and 24% (8 cases, and 2 with no value); Tauc gap 22% low and 29% (27 cases). Over amorphous materials of all sorts, they were 1% high and 2% for 50 bond lengths, and 1% high and 13% for 53 coordination numbers. Between like materials the Tauc gap did no better than predicting no change. There were too few cases to judge dielectric constant κ. No formation energy or thermal conductivity was compared.", "properties": {"density": {"bar": "met", "least_change_taken_as_resolved": "10%"}, "Young's modulus": {"bar": "missed, with an error in a change of 20%, against a bar of 13% and 44% for predicting no change", "least_change_taken_as_resolved": "22%"}, "refractive index": {"bar": "missed, with an error in a change of 11%, against a bar of 3.5% and 22% for predicting no change", "least_change_taken_as_resolved": "13%"}, "mean bond length": {"bar": "missed, with an error in a change of 2.7% among films, against a bar of 2% and 22% for predicting no change", "least_change_taken_as_resolved": "4%"}, "mean coordination number": {"bar": "missed, with an error in a change of 13% (15% among films), against a bar of 10% and 69% for predicting no change", "least_change_taken_as_resolved": "17%"}}, "failed": {"Tauc gap, between like materials": "an error in a change of 29%, against a bar of 9% and 24% for predicting no change"}}, "remarks": ["Tauc's line is fitted to the cells' mean r²SCAN spectrum of independent electrons, raised by that much, where α is 100,000 to 400,000 cm⁻¹."], "density_g_per_cm3": {"mean": 4.368, "standard_error": 0.028, "cells": 6}, "youngs_modulus_gpa": {"mean": 13.642, "standard_error": 1.136, "cells": 6}, "refractive_index": {"mean": 2.79, "standard_error": 0.019, "cells": 4}, "static_dielectric_constant": {"mean": 10.21, "standard_error": 0.914, "cells": 2}, "tauc_gap_ev": {"mean": 1.564, "standard_error": 0.023, "cells": 4}, "mean_coordination": {"mean": 2.273, "standard_error": 0.009, "cells": 6}, "mean_bond_length_angstrom": {"mean": 2.408, "standard_error": 0.001, "cells": 6}, "formation_energy_ev_per_atom": {"mean": 0.007, "standard_error": 0.001, "cells": 6}, "reuss_lower_bound_on_youngs_modulus_gpa": 11.417, "neighbours": {"As": {"Se": {"number": 3.006, "median_distance_angstrom": 2.429}}, "Se": {"As": {"number": 1.112, "median_distance_angstrom": 2.429}, "Se": {"number": 0.886, "median_distance_angstrom": 2.357}}}, "spectrum": {"note": "Near and below the gap it includes the defect states that so fast a quench leaves.", "photon_energy_ev": [0.6, 1.1, 1.6, 2.1, 2.6, 3.1, 3.6, 4.1, 4.6], "epsilon_2": [4.156, 0.925, 0.747, 2.042, 5.216, 7.759, 9.229, 9.448, 8.9]}, "notes_on_the_results": {"remarks": ["Cell 2 gave no response to a field. Its gap in r²SCAN is under 0.25 eV, which is too narrow for a finite field.", "Cell 4 gave no response to a field. Its gap in r²SCAN is under 0.25 eV, which is too narrow for a finite field.", "HSE06's highest filled and lowest empty levels at Γ, which may be a defect's, lie 1.80, 0.41, 1.12, 0.37 eV apart in the cells. It puts the six levels on each side of the gap 0.52 eV further apart, on average, than r²SCAN does.", "The cells' own indices are 2.736, 2.819, 2.815, 2.790, and those cells' mean density is 4.363 g/cm³."]}, "run_times": ["melt and quench on a learned NEP in LAMMPS, and an anneal on PET-MAD-S 1.6, 6 runs (97 to 103 atoms): 1,077 to 1,174 s each on 4 vCPUs (AMD EPYC).", "r²SCAN+rVV10 relaxation in VASP, 6 runs (97 to 103 atoms): 555 to 2,045 s each on 16 vCPUs (AMD EPYC).", "r²SCAN response to a field in VASP, 2 runs (97 atoms): 2,065 to 2,192 s each on 16 vCPUs (AMD EPYC).", "r²SCAN+rVV10 force constants in VASP, 2 runs (97 atoms): 544 to 686 s each on 16 vCPUs (AMD EPYC).", "r²SCAN+rVV10 elastic constants in VASP, 6 runs (97 to 103 atoms): 584 to 1,837 s each on 16 vCPUs (AMD EPYC, Intel Xeon).", "HSE06 levels in VASP, 4 runs (97 to 103 atoms): 159 to 267 s each on 16 vCPUs (AMD EPYC).", "r²SCAN optical spectrum in VASP, 4 runs (97 to 103 atoms): 513 to 1,028 s each on 16 vCPUs (AMD EPYC).", "r²SCAN response to a field in VASP, with no result, 2 runs: 96 to 119 s each on 16 vCPUs (AMD EPYC)."]}